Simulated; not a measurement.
{"formula": "RbKCuF4", "space_group": "Cmcm", "property": "relaxed structure and formation energy", "method": {"name": "r²SCAN", "program": "dft", "known_error": "On oxides and halides in our tests, it missed measured formation enthalpies by 0.07 eV per atom and volumes by 1% on average. Its competing phases and elements may have used any of our builds. Put on one zero, their energies agreed within 0.13 meV per atom in nine of ten, but about one magnetic run in fifty ended in another state."}, "notes": ["A learned potential took the relaxation's first steps, and DFT finished it. No distortion of lower symmetry was looked for, except any that an order of spins or orbitals brings, so the crystal may be unstable against one.", "The hull is built from a list of measured and predicted phases of these elements, in the same method. Most of those were relaxed by a learned potential and then loosely by DFT, which in a few left the potential's cell as it was.", "In our tests the cohesive energies of 22 transition metals missed by 0.4 eV per atom on average, and a compound carries its elements' errors in proportion.", "A label such as F1 counts that element's sites, in the structure's order.", "The formation energy is relative to bcc Rb, bcc K, fcc Cu and F₂ molecules.", "Our list of phases has no other structure of this formula, so none was compared.", "Without a U, r²SCAN can turn an insulating oxide or halide with moments into a metal.", "r²SCAN can give a metal moments that are too large, or that the real one lacks, and can choose the wrong order."], "caution": "Some of these results are doubtful; see the notes after them.", "structure": {"cell": {"a": 5.867, "b": 13.024, "c": 5.868}, "sites": [["Rb", "4c", 0, 0.1034, 0.25], ["K", "4c", 0, 0.3871, 0.25], ["Cu", "4c", 0, 0.7475, 0.25], ["F", "4c", 0, 0.5993, 0.25], ["F", "4c", 0, 0.8943, 0.25], ["F", "8d", 0.25, 0.25, 0]], "relaxed_in": "r²SCAN", "before_relaxation": {"source": "a calculated one from the Alexandria database", "space_group": "Cmcm", "cell": {"a": 5.906, "b": 13.353, "c": 5.908}, "sites": [["Rb", "4c", 0, 0.1027, 0.25], ["K", "4c", 0, 0.3896, 0.25], ["Cu", "4c", 0, 0.7481, 0.25], ["F", "4c", 0, 0.598, 0.25], ["F", "4c", 0, 0.8964, 0.25], ["F", "8d", 0.25, 0.25, 0]]}}, "values": {"formation_energy_eV_per_atom": -2.531, "energy_above_hull_meV_per_atom": 23, "cohesive_energy_eV_per_atom": 3.82, "band_gap_eV": 0.0, "states_at_fermi_level_per_eV_per_atom": 0.12, "unenhanced_sommerfeld_coefficient_mJ_per_K2_per_mol_of_atoms": 0.29, "density_g_per_cm3": 3.91, "volume_Å3_per_atom": 16.01, "magnetic_order": "ferromagnetic", "kind_of_order_is_decided_in_this_method": false, "net_moment_μB_per_formula_unit": 1.0, "dimensions_of_bonding": 3, "is_polar": false, "nearest_neighbours_Å": {"Cu–F": 1.91, "Rb–F": 2.72, "K–F": 2.74}, "neighbours": {"Rb": "9 F (1 at 2.72, 4 at 2.82 and 4 at 2.93 Å)", "K": "9 F (4 at 2.74, 1 at 2.76 and 4 at 2.94 Å)", "Cu": "6 F (1 at 1.91, 1 at 1.93 and 4 at 2.07 Å) [CuF₆ octahedron]", "F1": "1 Cu at 1.93 Å, 3 K (1 at 2.76 and 2 at 2.94 Å) and 2 Rb at 2.93 Å", "F2": "1 Cu at 1.91 Å, 3 Rb (1 at 2.72 and 2 at 2.93 Å) and 2 K at 2.94 Å", "F3": "2 Cu at 2.07 Å (180° apart), 2 K at 2.74 Å and 2 Rb at 2.82 Å"}, "shortest_distances_of_other_pairs_Å": {"K–Cu": 3.42, "Rb–Cu": 3.48, "Rb–K": 3.69, "Rb–Rb": 3.98}, "lowest_mixture_of_other_formulas": [{"formula": "K2CuF4", "space_group": "Cmce", "share_of_atoms": 0.5, "formation_energy_eV_per_atom": -2.559, "structure_is_from": "the Materials Project"}, {"formula": "Rb2CuF4", "space_group": "Cmce", "share_of_atoms": 0.5, "formation_energy_eV_per_atom": -2.547, "structure_is_by_analogy": true}], "energy_above_that_mixture_meV_per_atom": 23}, "notes_on_the_results": {"notes": ["The states at the Fermi level are averaged over about 0.1 eV. Its bands overlap so little that this average may be what gives it most of them, so they and the Sommerfeld coefficient are only rough.", "Through its 6 F, Cu shares corners with 4 Cu (Cu–F–Cu 180°). That count leaves out Rb and K.", "The magnetic order is undecided, since the lowest states are too close to rank with confidence.", "Any gap is under 0.05 eV, as the valence and conduction bands touch or nearly do."]}, "run_times": {"relaxation_and_ground_state": ["The learned potential PET-MAD, first guess at the structure, which DFT may not use (14 atoms): 9 s on 4 vCPUs (AMD EPYC).", "r²SCAN single point, 4 runs (14 atoms): from 16 s (144 k-points, light settings) to 46 s (144 k-points, spin-polarised, light settings) on 4 vCPUs (Intel Xeon), summing to 1.9 min.", "r²SCAN single point, 13 runs (spin-polarised): from 6 s (14 atoms, 420 k-points) to 54 s (28 atoms, 240 k-points) on 16 vCPUs, summing to 5.5 min.", "r²SCAN relaxation, 3 runs (spin-polarised): from 23 s (28 atoms, 48 k-points, 5 steps) to 39 s (14 atoms, 200 k-points, 10 steps) on 16 vCPUs (Intel Xeon), summing to 93 s.", "r²SCAN single point with band energies, 4 runs (14 atoms, 480 k-points, spin-polarised): from 18 s (bands at 22 k-points) to 70 s (bands at 193 k-points) on 16 vCPUs (Intel Xeon), summing to 2.3 min.", "Together these used 2.6 vCPU-hours."]}}